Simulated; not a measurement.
{"formula": "Ti2Mn3Al", "space_group": "P4/mmm", "property": "electric field gradients and quadrupole couplings", "method": {"name": "r²SCAN", "program": "dft", "known_error": "In our tests on 74 crystals, none a known magnet or with a U, 83 quadrupole couplings lay typically 10% from the measured ones, but small ones can be far off, and in four salts with nearly degenerate d orbitals Fe's Mössbauer splittings were mostly 1.6 to 3 times too large."}, "notes": ["The gradients are for atoms at rest. Vzz is the tensor's principal value of largest size. A coupling is the size of eQVzz/h, for the isotope's tabulated quadrupole moment Q (Stone, IAEA, INDC(NDS)-0833, 2021). A site's number counts its element's sites in the structure's order.", "The gradients are those of the magnetic state, whose order, uneven filling of the orbitals or slight distortion can give a site a gradient or an asymmetry that the structure's symmetry forbids. Where it makes a site's atoms differ, the largest is given. An NQR line leaves out the hyperfine field of that order, which would split it.", "The remaining notes are on the crystal's structure and ground state.", "r²SCAN can give a metal moments that are too large, or that the real one lacks, and can choose the wrong order.", "r²SCAN's large moments on Mn made several metals' volumes over 5% too large in our tests."], "caution": "Some of these results are doubtful; see the notes after them.", "structure": {"cell": {"a": 3.155, "c": 8.796}, "sites": [["Ti", "2g", 0, 0, 0.1736], ["Mn", "1c", 0.5, 0.5, 0], ["Mn", "2h", 0.5, 0.5, 0.3333], ["Al", "1b", 0, 0, 0.5]], "relaxed_in": "r²SCAN", "starting_structure": "a calculated one from the Alexandria database"}, "values": {"sites": {"Ti": {"Vzz_1e21_V_per_m2": 1.88, "asymmetry": 0.0, "isotope": "49Ti", "quadrupole_coupling_size_MHz": 11.2, "highest_NQR_line_MHz": 2.4}, "Mn1": {"Vzz_1e21_V_per_m2": -2.4, "asymmetry": 0.0, "isotope": "55Mn", "quadrupole_coupling_size_MHz": 19.2, "highest_NQR_line_MHz": 5.75}, "Mn2": {"Vzz_1e21_V_per_m2": -0.18, "asymmetry": 0.0, "isotope": "55Mn", "quadrupole_coupling_size_MHz": 1.4, "highest_NQR_line_MHz": 0.421}, "Al": {"Vzz_1e21_V_per_m2": -1.54, "asymmetry": 0.0, "Vzz_axis": "along c (towards a neighbouring Ti)", "isotope": "27Al", "quadrupole_coupling_size_MHz": 5.47, "highest_NQR_line_MHz": 1.64}}}, "ground_state": {"method": "r²SCAN", "program": "dft", "energy_above_hull_meV_per_atom": 46, "magnetic_order": "antiferromagnetic"}, "notes_on_the_results": {"notes": ["By Löwdin's projections, Al's p orbital along the axis of Vzz holds 1.00 electrons, and the two across it 0.87 each on average. These counts move charge from anions to cations, so they compare only between sites with like neighbours, and to about 0.03 electron. In our tests an imbalance of under 0.2 electron followed the gradient poorly.", "At Ti, Mn1 and Mn2, a coarser mesh of k-points may change the gradient by up to a quarter, or by 0.04 × 10²¹ V/m² where it is small."]}, "run_times": {"this_property": ["r²SCAN single point with electric field gradients, 2 runs (12 atoms, spin-polarised): 35 s (484 k-points) and 82 s (1,176 k-points) on 16 vCPUs (Intel Xeon).", "r²SCAN single point (12 atoms, 512 k-points, spin-polarised): 36 s on 16 vCPUs (Intel Xeon).", "Together these used 41 vCPU-minutes."]}}